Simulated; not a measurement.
{"formula": "Y6Si2PTe3", "space_group": "C2/m", "property": "relaxed structure and formation energy", "method": {"name": "r²SCAN+rVV10", "program": "dft"}, "notes": ["A learned potential took the relaxation's first steps, and DFT finished it. No distortion of lower symmetry was looked for, except any that an order of spins or orbitals brings, so the crystal may be unstable against one.", "The values with spin–orbit coupling rest on a further run, with no atom moved. All the others leave it out.", "The hull is built from a list of measured and predicted phases of these elements, in the same method. Most of those were relaxed by a learned potential and then loosely by DFT, which in a few left the potential's cell as it was.", "In our tests the cohesive energies of 22 transition metals missed by 0.4 eV per atom on average, and a compound carries its elements' errors in proportion.", "The states at the Fermi level are averaged over about 0.1 eV.", "A label such as Y1 counts that element's sites, in the structure's order.", "Our list of phases has no other structure of this formula, so none was compared."], "values": {"formation_energy_eV_per_atom": -1.495, "energy_above_hull_meV_per_atom": 2, "cohesive_energy_eV_per_atom": 5.39, "band_gap_eV": 0.0, "states_at_fermi_level_per_eV_per_atom": 0.2, "unenhanced_sommerfeld_coefficient_mJ_per_K2_per_mol_of_atoms": 0.48, "density_g_per_cm3": 5.2, "volume_Å3_per_atom": 26.71, "magnetic_order": "none", "formation_energy_with_spin_orbit_eV_per_atom": -1.491, "band_gap_with_spin_orbit_eV": 0.0, "states_at_fermi_level_with_spin_orbit_per_eV_per_atom": 0.2, "dimensions_of_bonding": 3, "is_polar": false, "nearest_neighbours_Å": {"Y–Si": 2.83, "Y–P": 2.85, "Y–Te": 3.12}, "neighbours": {"Y1": "2 Si at 2.85 Å, 1 P at 2.86 Å and 3 Te (2 at 3.12 and 1 at 3.15 Å)", "Y2": "3 Si (2 at 2.87 and 1 at 2.89 Å) and 3 Te (1 at 3.12 and 2 at 3.13 Å)", "Y3": "1 Si at 2.83 Å, 2 P at 2.85 Å and 3 Te (1 at 3.13 and 2 at 3.14 Å)", "Si": "6 Y at 2.83 to 2.89 Å [octahedron, angles 86 to 94°]", "P": "6 Y (4 at 2.85 and 2 at 2.86 Å) [PY₆ octahedron, angles 86 to 94°]", "Te1 and Te2": "6 Y at 3.12 to 3.15 Å [TeY₆ octahedron, angles 84 to 96°]"}, "shortest_distances_of_other_pairs_Å": {"Y–Y": 3.87}, "lowest_mixture_of_other_formulas": [{"formula": "Y3SiTe2", "space_group": "Fddd", "share_of_atoms": 0.625, "formation_energy_eV_per_atom": -1.46, "structure_is_by_analogy": true}, {"formula": "Y3P2Te", "space_group": "P6_3/mmc", "share_of_atoms": 0.25, "formation_energy_eV_per_atom": -1.874, "structure_is_by_analogy": true}, {"formula": "YSi", "space_group": "Cmcm", "share_of_atoms": 0.125, "formation_energy_eV_per_atom": -0.925, "structure_is_from": "the Materials Project"}], "energy_above_that_mixture_meV_per_atom": 2}, "structure": {"cell": {"a": 18.565, "b": 4.185, "c": 8.538, "beta": 104.88}, "sites": [["Y", "4i", 0.1592, 0, 0.1008], ["Y", "4i", 0.1734, 0, 0.5658], ["Y", "4i", 0.4919, 0, 0.7692], ["Si", "4i", 0.3341, 0, 0.6686], ["P", "2a", 0, 0, 0], ["Te", "2c", 0, 0, 0.5], ["Te", "4i", 0.3343, 0, 0.1661]], "relaxed_in": "r²SCAN+rVV10", "before_relaxation": {"source": "a calculated one from the Alexandria database", "space_group": "C2/m", "cell": {"a": 18.622, "b": 4.195, "c": 8.583, "beta": 105.03}, "sites": [["Y", "4i", 0.1588, 0, 0.1008], ["Y", "4i", 0.1733, 0, 0.5651], ["Y", "4i", 0.4919, 0, 0.7702], ["Si", "4i", 0.3339, 0, 0.6685], ["P", "2a", 0, 0, 0], ["Te", "2c", 0, 0, 0.5], ["Te", "4i", 0.3341, 0, 0.1662]]}}, "notes_on_the_results": {"notes": ["Through its 1 P and 3 Te, Y1 shares edges with 5 Y, and corners with 10 Y (Y–P/Te–Y 84 to 180°). Through its 3 Te, Y2 shares edges with 3 Y, and corners with 9 Y (Y–Te–Y 84 to 180°). Through its 2 P and 3 Te, Y3 shares edges with 8 Y, and corners with 9 Y (Y–P/Te–Y 84 to 180°). That count leaves out Si.", "The formation energy is relative to hcp Y (ferromagnetic in r²SCAN+rVV10, unlike the real metal; the moments lower that metal by about 40 meV per Y atom), diamond Si, black P (measured enthalpies usually start from red P or else from white P, which lies higher) and trigonal Te.", "The relaxed crystal is itself among the listed phases, one from Alexandria.", "No lower state came from starting with parallel spins."], "on_the_method": {"known_error": "On compounds with a large volume per atom in our tests, it missed measured formation enthalpies by 0.06 eV per atom and volumes by 1.7% on average. Its competing phases and elements may have used any of our builds. Put on one zero, their energies agreed within 0.13 meV per atom in nine of ten, but about one magnetic run in fifty ended in another state."}}, "run_times": {"relaxation_and_ground_state": ["The learned potential PET-MAD, first guess at the structure, which DFT may not use (12 atoms): 13 s on 4 vCPUs (Intel Xeon).", "r²SCAN+rVV10 single point (12 atoms, 36 k-points, spin-polarised): 30 s on 4 vCPUs (Intel Xeon).", "r²SCAN+rVV10 single point, 4 runs (12 atoms): from 6 s (108 k-points, light settings) to 20 s (288 k-points) on 16 vCPUs (Intel Xeon), summing to 47 s.", "r²SCAN+rVV10 relaxation (12 atoms, 135 k-points, 5 steps): 35 s on 16 vCPUs (Intel Xeon).", "r²SCAN+rVV10 single point with band energies (12 atoms, 160 k-points, bands at 225 k-points): 20 s on 16 vCPUs (Intel Xeon).", "r²SCAN+rVV10 single point with density of states (12 atoms, 80 k-points, 640-point k-mesh for the density of states): 19 s on 16 vCPUs (Intel Xeon).", "r²SCAN+rVV10+SOC single point with density of states (12 atoms, 80 k-points, 640-point k-mesh for the density of states): 90 s on 16 vCPUs (Intel Xeon).", "Together these used 59 vCPU-minutes."]}}